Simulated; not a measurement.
{"formula": "Cu2HgGeTe4", "space_group": "I-42m", "property": "orbital make-up of the electronic states", "method": {"name": "r²SCAN+rVV10, with Löwdin's projections of the states", "program": "our DFT code", "known_error": "In our tests on 61 crystals, our DFT code and VASP agreed within 0.05 eV on a centre and 1 point on a share nine times in ten, but another choice of orbitals often changes a share by 10 to 60% of itself, and typically moves a centre by 0.1 eV, or by 0.3 for an early metal's d and 0.7 for a metal's p."}, "notes": ["Our DFT code projects the states on free atoms' orbitals, made orthogonal by Löwdin's method, and our own script averages over energy, so counts and shares are approximate.", "A shell's centre is the mean energy of the middle 80% of its filled states, over all its element's atoms, and its marks are the means around their 10% and 90% points. Its count includes its share of the bonds, so a formally empty shell has one too.", "Energies are from the Fermi level, and states are counted down to −12 eV, or −17 for Hg 5d, Ge 4s, Ge 4p, Te 5s and Te 5p. A shell may have gaps between its marks, so its centre is a mean and needn't be a level. Weight in a distant band can pull a mark far out, and the centre too.", "Densities of states are of both spins, and are converged to about 5%, except beside narrow peaks and in dips. Those at the Fermi level are averaged over about 0.1 eV, so beside a steep edge they take in its tail.", "The rest of the states lies in shells that aren't named, such as most elements' outer s, or in no orbital, as between the atoms. Most metals' empty p shells aren't projected on, so their neighbours' counts and shares take in part of that weight.", "These states are calculated without spin–orbit coupling, which would split Hg 5d and Te 5p.", "The remaining notes are on the crystal's structure and ground state.", "r²SCAN+rVV10 puts Cu's and Ag's filled d levels too high, so such a compound's gap is typically 0.6 to 1.1 eV too narrow, and can close."], "values": {"filled_shells": {"Cu 3d": {"electrons_per_atom": 9.8, "centre_eV": -2.54, "lower_mark_eV": -3.7, "upper_mark_eV": -1.3}, "Hg 5d": {"electrons_per_atom": 10.0, "centre_eV": -7.44, "lower_mark_eV": -7.7, "upper_mark_eV": -6.8}, "Ge 4s": {"electrons_per_atom": 1.5, "centre_eV": -9.72, "lower_mark_eV": -13.1, "upper_mark_eV": -5.2}, "Ge 4p": {"electrons_per_atom": 2.4, "centre_eV": null, "lower_mark_eV": null, "upper_mark_eV": -1.8}, "Te 5s": {"electrons_per_atom": 1.8, "centre_eV": -11.84, "lower_mark_eV": -13.0, "upper_mark_eV": -6.9}, "Te 5p": {"electrons_per_atom": 4.5, "centre_eV": -3.32, "lower_mark_eV": -6.2, "upper_mark_eV": -0.9}}, "states_at_the_fermi_level_per_eV_per_atom": 0.03, "mean_states_per_eV_per_atom_in_ranges_from_the_fermi_level": {"−1.5 to 0 eV": 0.53, "−0.3 to 0 eV": 0.12, "0 to 0.3 eV": 0.016, "0 to 1.5 eV": 0.2}, "shares_at_the_fermi_level_percent": {"Te 5p": 63, "Cu 3d": 24, "Ge 4s": 2, "Te 5s": 2, "Ge 4p": 2, "Hg 5d": 1, "the rest": 5}, "states_at_the_fermi_level_per_eV_per_atom_of_its_element": {"Cu 3d": 0.029, "Hg 5d": 0.003, "Ge 4s": 0.006, "Ge 4p": 0.004, "Te 5s": 0.001, "Te 5p": 0.038}}, "structure": {"cell": {"a": 6.153, "c": 11.908}, "sites": [["Cu", "4d", 0, 0.5, 0.25], ["Hg", "2a", 0, 0, 0], ["Ge", "2b", 0, 0, 0.5], ["Te", "8i", 0.2357, 0.2357, 0.3617]], "relaxed_in": "r²SCAN+rVV10", "starting_structure": "a calculated one, made by putting other elements into a structure from the Materials Project or the Crystallography Open Database and relaxing it with the learned potential PET-OMat"}, "ground_state": {"method": "r²SCAN+rVV10", "program": "our DFT code", "energy_above_hull_meV_per_atom": 1, "magnetic_order": "none"}, "notes_on_the_results": {"notes": ["Part of Ge 4p lies far down, among the s bands, which pull its lower mark down to −12.0 eV, and can pull its centre too, which comes out at −5.04 eV, so neither is given as a value.", "Within 1.5 eV of the Fermi level the density of states, per eV and atom and averaged over about 0.1 eV, is highest (0.89) at the lower end of that range. Within 1.5 eV of the Fermi level it is lowest (0.015) at +0.10 eV."]}, "run_times": {"this_property": ["Our DFT code, r²SCAN+rVV10 single point with density of states (8 atoms, 7×7×7 k-mesh, 12×12×12 k-mesh for the density of states): 35 s on 16 vCPUs (AMD EPYC)."]}}